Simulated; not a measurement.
{"formula": "TlCrWO6", "space_group": "P312", "property": "effective masses", "method": {"name": "r²SCAN+U without spin–orbit coupling or phonons, as the bare bands' conductivity masses, averaged over each edge's carriers at 300 K", "program": "The DFT code and BoltzTraP2 26.3.1"}, "notes": ["A carrier's mass is the harmonic mean over directions.", "The distance to the next band is the least at one k-point, among the states within 0.1 eV of the edge.", "Spin–orbit coupling on its heavy atoms can change the masses markedly.", "The moments are held in their order, which a real crystal may have lost at 300 K. Another order, even of nearly the same energy, can halve or double a heavy mass.", "These masses can depend strongly on the U, and with the same U two codes differed by a quarter in one of our tests. Real carriers in such a crystal may hop as small polarons, which are left out.", "The remaining notes are on the crystal's structure and ground state.", "In our tests on oxides, the gap in r²SCAN with a U missed measured ones by 0.5 eV on average, and was about as often too wide as too narrow.", "r²SCAN+U can choose the wrong magnetic order, or give one to a crystal that really has none."], "caution": "Some of these results are doubtful; see the notes after them.", "structure": {"cell": {"a": 5.12, "c": 4.734}, "sites": [["Tl", "1a", 0, 0, 0], ["Cr", "1d", "1/3", "2/3", 0.5], ["W", "1f", "2/3", "1/3", 0.5], ["O", "6l", 0.3668, 0.0088, 0.7228]], "relaxed_in": "r²SCAN+U (U = 1 eV on Cr and 3 eV on W)", "starting_structure": "a calculated one from the Alexandria database"}, "values": {"electron_mass_mₑ": 0.87, "electron_masses_by_direction_mₑ": {"in the ab plane": 0.82, "along c": 0.99}, "electron_density_of_states_mass_mₑ": 1.4, "effective_density_of_conduction_states_at_300_K_per_cm3": 4e+19, "distance_to_the_next_conduction_band_of_its_spin_eV": 0.55, "hole_mass_mₑ": 5.3, "hole_masses_by_direction_mₑ": {"in the ab plane": 4.3, "along c": 10}, "hole_density_of_states_mass_mₑ": 7.8, "effective_density_of_valence_states_at_300_K_per_cm3": 5.5e+20, "distance_to_the_next_valence_band_of_its_spin_eV": 0.03}, "ground_state": {"method": "r²SCAN+U", "program": "dft", "energy_above_hull_meV_per_atom": 31, "magnetic_order": "antiferromagnetic"}, "notes_on_the_results": {"notes": ["The gap of these bands, 1.14 eV, is well under HSE06's, 2.12, but HSE06 can overstate the gaps of such compounds, so either may be the nearer.", "The magnetic cell is twice as large as the crystal's primitive cell. That folds the bands, so the next band can be the same one, brought from another wavevector."], "on_the_method": {"known_error": "We have no test on magnets or on bands as narrow as its holes', whose masses depend strongly on the functional and the U, and whose real carriers often hop as small polarons."}}, "run_times": {"this_property": ["r²SCAN+U single point with band energies, 6 runs (18 atoms, 256 k-points, spin-polarised): from 12 s (bands at 2 k-points) to 46 s (bands at 320 k-points) on 16 vCPUs, summing to 2.5 min.", "BoltzTraP2, band interpolation and Boltzmann transport (18 atoms, 8 bands, 195 irreducible k-points): 7 s on 4 vCPUs (Intel Xeon).", "Together these used 40 vCPU-minutes."]}}